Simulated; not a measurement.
{"reaction": "AlMe2(OiPr) → AlHMe2 + Me2CO", "what": "β-Hydride elimination from OiPr in isopropoxodimethylaluminium (DMAI), in the gas", "ligands": {"Me": "methyl", "OiPr": "isopropoxo"}, "about": "Each species is calculated as one uncharged molecule in vacuum, in its lowest form found, whatever its form in a real solid, liquid or vapour. Molecules are chosen to fill series, and some have never been made.", "series": ["β-Hydride elimination from OiPr in MMe2(OiPr), in the gas", "β-Hydride elimination from X in AlMe2X, in the gas", "β-Hydride elimination from OiPr in Al(OiPr)Z2, in the gas"], "method": {"program": "The DFT code, in Gaussian basis sets, with all electrons and scalar relativity (X2C).", "structures": "Shapes, conformers and spins were searched with the learned potential OrbMol-v2. The lowest few of each spin were then relaxed in PBE0-D3(BJ), which also gave the harmonic vibrations. That used x2c-TZVPPall on C and H, and the energies' basis on other atoms.", "energies": "Single points on those structures, each with a search for lower electronic states, in x2c-TZVPPall (quadruple zeta from K on) with added diffuse functions, and with no counterpoise correction. Open shells are unrestricted, and so is a singlet where that lowers it. Each species has the spin that is lowest in ωB97M-V, which is the main method. ωB97M(2) is a double hybrid.", "CCSD(T)": "On restricted Hartree–Fock orbitals, in x2c-TZVPPall, plus MP2's change on going to x2c-QZVPPall with added diffuse functions. Hf to Hg instead have cc-pwCVTZ-PP and cc-pwCVQZ-PP, with core potentials. The valence is correlated, with any shells just under it, and the rest is frozen. It isn't extrapolated to a complete basis.", "thermal_terms": "An ideal gas at 1 bar, of rigid rotors with PBE0-D3(BJ)'s unscaled harmonic vibrations. The entropy of modes under about 100 cm⁻¹ is damped by Grimme's formula. Only one conformer counts, so entropies and free energies of floppy molecules are rough. All the methods share these terms, and the spin–orbit shift.", "charges_and_bond_orders": "Intrinsic charges and spin populations come from the DFT code's own form of intrinsic atomic orbitals, and bond orders are Wiberg–Mayer indices in similar orbitals.", "spin_orbit_coupling": "Only degenerate radicals' first-order lowering is counted, from their PBE0 orbitals, or for a free atom from the DFT code's built-in PBE atom."}, "check_against_measurements": "This kind of step is unchecked, as the check had no such case. On 16 measured enthalpies of reductive elimination (of H2, CH4, SiH4 or a halogen, mostly from groups 13 and 14), ωB97M-V is off by a mean of 11 kJ/mol (3.7%), and passes the marks that were set beforehand.", "check_of_the_search": "Of 139 random reactions that were searched again, with 2.5 times the effort and other random starts, 0 of 263 species and 2 of 32 saddles came out over 4 kJ/mol lower. The largest fall in a barrier was 41 kJ/mol (13%). The reaction enthalpies moved by a mean of 0.1 kJ/mol (0.04%). That leaves out 1 whose repeat hadn't ended.", "products_less_reactants": {"enthalpy_at_298_K_kJ_per_mol": {"ωB97M-V": 188.9, "PBE0-D3(BJ)": 189.8, "r²SCAN-D4": 190.6, "ωB97M(2)": 188.6, "CCSD(T)": 193.6}, "agreement": "The 5 values agree on its sign. They span 5 kJ/mol, or 3% of ωB97M-V's.", "its_parts_kJ_per_mol": {"ωB97M-V electronic energy": 209.3, "spin–orbit shift": 0.0, "PBE0-D3(BJ) zero-point energy": -23.1, "heating to 298 K": 2.6}, "PBE0-D3(BJ)_entropy_at_298_K_J_per_mol_K": 172, "ωB97M-V_Gibbs_energy_at_1_bar_kJ_per_mol": {"298 K": 138, "500 K": 101, "700 K": 65}, "D3(BJ)_dispersion's_part_of_PBE0's_value_kJ_per_mol": 9.3}, "barrier": {"path": "One step, in the reactant's spin, in which a hydrogen moves from the ligand's β carbon to the centre, through a four-membered ring. No other mechanism was searched, and one may be faster.", "search": "It's the lowest found in 16 tries with the learned potential OrbMol-v2, refined in PBE0-D3(BJ). Only the potential's own saddle, which lies close by, was followed downhill to both sides.", "check_against_measurements": "This reaction counts as unchecked, as the check had too few cases like it. A check on 9 measured activation energies (of β-hydride elimination from alkyls of B, Al and Ga, and of the decay of SiH4, Si2H6 and GeH4) missed its marks, as only 5 gave a saddle in PBE0. With ωB97M-V added for such saddles, 9 of the same cases give one, and ωB97M-V is off by a mean of 10 kJ/mol (6.3%), and most on Si2H6, whose saddle lies under its products. Its changes between like molecules are 83% off, and too few are clear for a verdict.", "notes": ["In enthalpy the saddle lies below the separate products, so parting those takes more than this barrier."], "from_the_separate_reactants_to_the_saddle_without_tunnelling": {"enthalpy_at_298_K_kJ_per_mol": {"ωB97M-V": 133.3, "PBE0-D3(BJ)": 130.2, "r²SCAN-D4": 121.5, "ωB97M(2)": 137.6, "CCSD(T)": 142.1}, "agreement": "The 5 values agree on its sign. They span 21 kJ/mol, or 15% of ωB97M-V's.", "its_parts_kJ_per_mol": {"ωB97M-V electronic energy": 150.6, "spin–orbit shift": 0.0, "PBE0-D3(BJ) zero-point energy": -16.4, "heating to 298 K": -0.8}, "PBE0-D3(BJ)_entropy_at_298_K_J_per_mol_K": -11, "ωB97M-V_Gibbs_energy_at_1_bar_kJ_per_mol": {"298 K": 137, "500 K": 137, "700 K": 137}, "D3(BJ)_dispersion's_part_of_PBE0's_value_kJ_per_mol": -3.2}, "saddle_in_PBE0-D3(BJ)": {"imaginary_wavenumber_cm⁻¹": 186, "breaking": [{"bond": "C–H", "length_Å": 2.179, "order": 0.09}, {"bond": "Al–O", "length_Å": 1.965, "order": 0.36}], "forming": [{"bond": "Al–H", "length_Å": 1.652, "order": 0.71}], "moving_hydrogen's_intrinsic_charge_e": -0.28, "centre's_intrinsic_charge_e": 0.99, "atoms_Å": "Al 0.000 0.000 0.000; C -1.667 -1.012 0.220; H -2.011 -0.976 1.259; H -1.560 -2.066 -0.047; H -2.468 -0.596 -0.399; C 0.084 1.951 0.190; H -0.652 2.441 -0.455; H 1.066 2.359 -0.064; H -0.135 2.256 1.218; C 2.979 -0.291 -1.553; C 1.669 -1.002 -1.558; C 1.673 -2.492 -1.536; O 0.618 -0.381 -1.826; H 3.680 -0.744 -0.855; H 2.840 0.765 -1.334; H 3.398 -0.383 -2.562; H 1.331 -0.784 0.584; H 0.682 -2.874 -1.304; H 1.946 -2.827 -2.544; H 2.413 -2.882 -0.840"}}, "rates": {"method": "Transition-state theory for this one path, with no tunnelling or recrossing. It's capped where the step or its reverse would outrun the collisions of hard spheres 5 Å across. It's the forward rate alone, in the high-pressure limit, so a small molecule at a reactor's pressure can be far slower, and a surface far faster. The rates aren't checked against measurements, and an error of 10 kJ/mol changes one 8-fold at 300 °C. The methods share their entropies, whose error can be tenfold too, and isn't in the spread.", "200 °C": {"log10_of_the_rate_per_s": {"ωB97M-V": -2.1, "PBE0-D3(BJ)": -2.0, "r²SCAN-D4": -2.0, "ωB97M(2)": -2.6, "CCSD(T)": -3.1}, "spread_across_methods_in_powers_of_ten": 1.1, "in_ωB97M-V": {"set_by": "the saddle", "ΔH_kJ_per_mol": 134, "log10_of_the_prefactor_of_exp(−ΔH/RT)_per_s": 12.6}}, "300 °C": {"log10_of_the_rate_per_s": {"ωB97M-V": 0.6, "PBE0-D3(BJ)": 0.9, "r²SCAN-D4": 1.6, "ωB97M(2)": 0.2, "CCSD(T)": -0.2}, "spread_across_methods_in_powers_of_ten": 1.8, "in_ωB97M-V": {"set_by": "the saddle", "ΔH_kJ_per_mol": 134, "log10_of_the_prefactor_of_exp(−ΔH/RT)_per_s": 12.8}}, "400 °C": {"log10_of_the_rate_per_s": {"ωB97M-V": 2.5, "PBE0-D3(BJ)": 2.8, "r²SCAN-D4": 3.5, "ωB97M(2)": 2.2, "CCSD(T)": 1.9}, "spread_across_methods_in_powers_of_ten": 1.6, "in_ωB97M-V": {"set_by": "the saddle", "ΔH_kJ_per_mol": 134, "log10_of_the_prefactor_of_exp(−ΔH/RT)_per_s": 12.9}}}, "species": [{"species": "AlMe2(OiPr)", "name": "isopropoxodimethylaluminium (DMAI)", "formula": "C5H13AlO", "spin": "singlet", "starts_relaxed": {"by the learned potential": 32, "by DFT, until clearly higher": 3}, "in_PBE0-D3(BJ)": {"bonds_to_the_centre": [{"ligand": "Me", "count": 2, "distances_Å": {"Al–C": 1.944}, "bond_order": 0.83, "relaxed_force_constant_N_per_m": 237, "ligand's_intrinsic_charge_e": -0.38}, {"ligand": "OiPr", "count": 1, "distances_Å": {"Al–O": 1.697}, "bond_order": 0.82, "relaxed_force_constant_N_per_m": 389, "ligand's_intrinsic_charge_e": -0.49}], "angles_degrees": {"C–Al–C": [125], "C–Al–O": [116, 118]}, "centre's_charge_e": {"intrinsic": 1.26, "Bader": 2.36}, "dipole_moment_D": 0.89, "highest_filled_level_eV": -7.51, "orbital_gap_eV": 7.06, "zero_point_energy_kJ_per_mol": 444.2, "entropy_at_298_K_J_per_mol_K": 440, "strongest_harmonic_infrared_bands_[cm⁻¹,km/mol]": [[720, 120], [765, 130], [1066, 127], [1202, 150], [3127, 124]], "atoms_Å": "Al 0.000 0.000 0.000; C -1.861 -0.371 -0.423; H -2.332 -0.948 0.379; H -1.961 -0.948 -1.344; H -2.444 0.548 -0.528; C 0.615 1.293 1.327; H -0.212 1.831 1.797; H 1.281 2.037 0.880; H 1.185 0.806 2.124; C 3.123 -0.512 -2.158; C 2.566 -0.912 -0.805; C 3.035 -2.294 -0.392; O 1.161 -0.894 -0.857; H 4.215 -0.514 -2.149; H 2.783 0.488 -2.433; H 2.779 -1.211 -2.923; H 2.924 -0.188 -0.057; H 2.632 -2.560 0.587; H 2.689 -3.036 -1.115; H 4.125 -2.339 -0.340"}}, {"species": "AlHMe2", "name": "hydridodimethylaluminium (DMAH)", "formula": "C2H7Al", "spin": "singlet", "starts_relaxed": {"by the learned potential": 16, "by DFT, until clearly higher": 1}, "in_PBE0-D3(BJ)": {"bonds_to_the_centre": [{"ligand": "H", "count": 1, "distances_Å": {"Al–H": 1.593}, "bond_order": 0.9, "relaxed_force_constant_N_per_m": 203, "ligand's_intrinsic_charge_e": -0.25}, {"ligand": "Me", "count": 2, "distances_Å": {"Al–C": 1.953}, "bond_order": 0.84, "relaxed_force_constant_N_per_m": 229, "ligand's_intrinsic_charge_e": -0.39}], "angles_degrees": {"C–Al–C": [121], "C–Al–H": [119, 120]}, "centre's_charge_e": {"intrinsic": 1.03, "Bader": 2.27}, "dipole_moment_D": 0.67, "highest_filled_level_eV": -7.76, "orbital_gap_eV": 6.87, "zero_point_energy_kJ_per_mol": 201.6, "entropy_at_298_K_J_per_mol_K": 316, "strongest_harmonic_infrared_bands_[cm⁻¹,km/mol]": [[710, 130], [740, 80], [776, 264], [1216, 54], [1884, 245]], "atoms_Å": "Al 0.000 0.000 0.000; H -1.112 -0.915 -0.681; C -0.494 1.126 1.518; H -1.527 1.475 1.458; H 0.158 1.996 1.629; H -0.413 0.551 2.447; C 1.837 -0.031 -0.665; H 2.546 -0.225 0.146; H 2.001 -0.779 -1.443; H 2.112 0.944 -1.080"}}, {"species": "Me2CO", "name": "acetone", "formula": "C3H6O", "smiles": "CC(C)=O", "spin": "singlet"}], "run_times": ["search over shapes, conformers and spins, with the learned potential OrbMol-v2, 3 runs (10 to 20 atoms): 14 to 75 s each on 4 vCPUs (AMD EPYC, Intel Xeon).", "PBE0-D3(BJ) relaxations and vibrations, in the DFT code (20 atoms): 104 s on 8 vCPUs (AMD EPYC).", "single points in four functionals, with PBE0's charges and bond orders, in the DFT code, 2 runs (20 atoms): 52 to 57 s each on 8 vCPUs (AMD EPYC).", "PBE0-D3(BJ) relaxations and vibrations, in the DFT code, 2 runs (10 atoms): 15 to 19 s each on 4 vCPUs (AMD EPYC).", "single points in four functionals, with PBE0's charges and bond orders, in the DFT code, 2 runs (10 atoms): 29 to 32 s each on 4 vCPUs (AMD EPYC).", "CCSD(T) in a triple-zeta basis, and MP2 in a quadruple-zeta one, in the DFT code, 2 runs (20 atoms): 136 to 157 s each on 16 vCPUs (AMD EPYC).", "CCSD(T) in a triple-zeta basis, and MP2 in a quadruple-zeta one, in the DFT code, 2 runs (10 atoms): 8 to 11 s each on 8 vCPUs (AMD EPYC).", "search for the saddle point, with the learned potential OrbMol-v2 (20 atoms): 173 s on 4 vCPUs (Intel Xeon).", "PBE0-D3(BJ) saddle search and vibrations, in the DFT code (20 atoms): 39 s on 8 vCPUs (AMD EPYC)."]}